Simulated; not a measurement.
{"formula": "Fr2Sb3", "space_group": "Fmmm", "property": "relaxed structure and formation energy", "method": {"name": "r²SCAN+rVV10", "program": "dft", "known_error": "On compounds with a large volume per atom in our tests, it missed measured formation enthalpies by 0.06 eV per atom and volumes by 1.7% on average."}, "notes": ["A learned potential took the relaxation's first steps, and DFT finished it. No distortion of lower symmetry was looked for, except any that an order of spins or orbitals brings, so the crystal may be unstable against one.", "The values with spin–orbit coupling rest on a further run, with no atom moved. All the others leave it out.", "The hull is built from a list of measured and predicted phases of these elements, in the same method. Most of those were relaxed by a learned potential and then loosely by DFT, which in a few left the potential's cell as it was.", "A label such as Fr1 counts that element's sites, in the structure's order.", "Our list of phases has no other structure of this formula, so none was compared.", "Nearly all the compounds of Fr from which the hull is built are copies of like elements' compounds, so a missing competing phase is likelier than usual.", "Francium has no stable isotope, so this crystal is radioactive."], "caution": "Some of these results are doubtful; see the notes after them.", "structure": {"cell": {"a": 10.039, "b": 11.628, "c": 16.897}, "sites": [["Fr", "8f", 0.25, 0.25, 0.25], ["Fr", "8h", 0, 0.2436, 0], ["Sb", "8i", 0, 0, 0.3353], ["Sb", "16n", 0.2393, 0, 0.4179]], "relaxed_in": "r²SCAN+rVV10", "before_relaxation": {"source": "a guess, made by putting other elements into another crystal's structure, with its cell estimated from like compounds, by learned potentials and a fit to DFT's volumes", "space_group": "Fmmm", "cell": {"a": 10.517, "b": 11.441, "c": 17.301}, "sites": [["Fr", "8f", 0.25, 0.25, 0.25], ["Fr", "8h", 0, 0.2423, 0], ["Sb", "8i", 0, 0, 0.3353], ["Sb", "16n", 0.2307, 0, 0.4187]]}}, "values": {"formation_energy_eV_per_atom": -0.452, "energy_above_hull_meV_per_atom": 18, "band_gap_eV": 0.48, "gap_is_direct": false, "least_direct_gap_eV": 0.52, "density_g_per_cm3": 5.46, "volume_Å3_per_atom": 49.31, "magnetic_order": "none", "formation_energy_with_spin_orbit_eV_per_atom": -0.462, "band_gap_with_spin_orbit_eV": 0.45, "least_direct_gap_with_spin_orbit_eV": 0.45, "dimensions_of_bonding": 3, "is_polar": false, "nearest_neighbours_Å": {"Sb–Sb": 2.77, "Fr–Sb": 4.06}, "neighbours": {"Fr1": "8 Sb (4 at 4.06 and 4 at 4.10 Å) and 6 Fr (4 at 4.91 and 2 at 5.02 Å)", "Fr2": "10 Sb (4 at 4.07, 2 at 4.08 and 4 at 4.10 Å) and 6 Fr (4 at 4.91 and 2 at 5.02 Å)", "Sb1": "2 Sb at 2.78 Å (120° apart) and 6 Fr (2 at 4.08 and 4 at 4.10 Å)", "Sb2": "2 Sb at 2.77 and 2.78 Å (120° apart) and 6 Fr (2 at 4.06, 2 at 4.07 and 2 at 4.10 Å)"}, "lowest_mixture_of_other_formulas": [{"formula": "FrSb2", "space_group": "C2/m", "share_of_atoms": 0.6, "formation_energy_eV_per_atom": -0.41, "structure_is_by_analogy": true}, {"formula": "FrSb", "space_group": "P2_1/c", "share_of_atoms": 0.4, "formation_energy_eV_per_atom": -0.56, "structure_is_by_analogy": true}], "energy_above_that_mixture_meV_per_atom": 18}, "notes_on_the_results": {"notes": ["With a gap as narrow as this crystal's, r²SCAN+rVV10 can put the wrong valley lowest, as it does in Ge.", "The formation energy is relative to bcc Fr (a calculated form, as the solid has never been made) and rhombohedral Sb.", "The relaxed crystal is itself among the listed phases, one built by analogy with a form of Cs₂As₃.", "No moments survive from a start with parallel spins.", "The band gap is indirect, from the zone-boundary point k = (0, 1, 0) to the zone-boundary point k = (1, 0, 0). The least direct gap lies at a point near k = (0.1, 1, 0). Here k is in the reciprocal axes of the conventional cell.", "Spin–orbit coupling changes the gap by at most a third, and on average narrows the direct gaps by under a third of the least one, so the bands are taken not to be inverted by it.", "In r²SCAN+rVV10, a gap as narrow as this crystal's is often half the real one, or less."]}, "run_times": {"relaxation_and_ground_state": ["The learned potential PET-MAD, first guess at the structure, which DFT may not use (10 atoms): 14 s on 4 vCPUs (AMD EPYC).", "r²SCAN+rVV10 single point, 2 runs (10 atoms): 64 s (32 k-points) and 2.4 min (3×3×3 k-mesh, spin-polarised) on 4 vCPUs (Intel Xeon).", "r²SCAN+rVV10 relaxation, 3 runs (10 atoms): from 37 s (96 k-points, 2 steps) to 91 s (45 k-points, 8 steps) on 16 vCPUs (Intel Xeon), summing to 2.8 min.", "r²SCAN+rVV10 single point with band energies, 3 runs (10 atoms, 45 k-points): from 34 s (bands at 71 k-points) to 40 s (bands at 35 k-points) on 16 vCPUs (Intel Xeon), summing to 1.8 min.", "r²SCAN+rVV10 single point with band energies (10 atoms, 45 k-points, bands at 15 k-points): 88 s on 4 vCPUs (Intel Xeon).", "r²SCAN+rVV10+SOC single point with band energies, 2 runs (10 atoms, 32 k-points): 1.9 min (bands at 11 k-points) and 5.5 min (with a search for the band edges over many further k-points) on 16 vCPUs.", "Together these used 3.5 vCPU-hours."]}}